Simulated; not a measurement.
{"step": "Mo(NH2)Cl5* → Mo(NH2)Cl4* + Cl*", "face": "β-Mo₂N(001)", "about": "Part of a network of reactions for the thermal atomic layer deposition of Mo2N on itself. The slab was cut from the crystal at rev-vdW-DF2's lattice (a = 4.244, c = 7.987 Å), and is 10.3 Å thick, with its lowest 67% of atoms held and Mo and N outermost. In rev-vdW-DF2 it had the lowest surface energy of 12 endings with the film's own formula, of 8 low-index faces that aren't polar, each in its smallest cell. In rev-vdW-DF2's tests of this slab with Cl, CO and an adatom, a finer k-mesh than the energies' moved an energy of adsorption by up to 0.03 eV (1.3%), a wider cell (where the site was the same) by 0.01 eV (0.4%), and more held layers by 0.01 eV (0.6%), where the percentages are of those energies' mean size. In rev-vdW-DF2 3.5% of the bulk crystal's phonon modes are imaginary, down to 125i cm⁻¹, so it may distort, though this slab didn't. By that functional's static energies this ending would take up more N wherever the film is stable, so a lone fragment here binds to a face that would probably be partly covered. Vibrations are taken on a rigid slab, so by the reduced mass the stretch of a bond to one of its N, other than H's, can be a quarter or more too low. The film is taken to be this form of the crystal, though it may grow in another, or be amorphous.", "method": "Plane-wave PAW DFT in our DFT code. rev-vdW-DF2 made the structures and vibrations, from starts that learned potentials proposed, and r²SCAN+rVV10, optB88-vdW and RPBE are single points on those structures. optB88-vdW is close kin to rev-vdW-DF2, so their agreement shows little, and RPBE has no dispersion, so it binds large fragments too weakly. A star marks what is adsorbed. Each fragment is alone in its cell on a clean face, where a film that grows is crowded and rough. Energies are electronic, with no zero-point energy unless they say so. The slab is Mo72N36, with its lowest 72 atoms held, in a cell of 1.08 nm² by 30 Å, with a dipole correction. Its k-mesh is 2×2 shifted for structures and 3×3 shifted for energies, which are extrapolated from a Gaussian smearing of 0.2 eV. Each energy had a search for lower electronic states. rev-vdW-DF2's also tested for a magnet, and the other methods have spin only where it found one. Wavenumbers are with the slab held still, so by the reduced mass the stretch of a bond to one of its atoms is too low, by up to about half where that atom is much the lighter. Reactants and products are each at their lowest found, and apart, from runs that aren't among those timed here. Atoms count as bonded within 1.22 times the sum of their covalent radii plus 0.1 Å, and hollows of different stacking aren't told apart.", "search": "The learned potential PET-MAD began 18 scans and 40 guesses with the bonds half made, and refined the lowest, which it also tried at 24 other places. Another learned potential climbed from 32 copies of the lowest tops. DFT tried 3 of the lowest paths, and a lower one may exist. Moves between sites and conformers are taken to be faster than the step. One calculator jumped between all these structures, which is the likely cause of any warning on its trajectory's energy.", "known_errors": ["Against 15 barriers of small molecules on Ru, Rh, Ir and NiAl, derived from measurements (three are those of functionals that match molecular beams, one of them RPBE), the mean absolute error was 0.41 eV (46% of the mean size) in rev-vdW-DF2, 0.50 (55%) in r²SCAN+rVV10, 0.35 (39%) in optB88-vdW and 0.16 (18%) in RPBE. On average rev-vdW-DF2 put the 7 from the gas 0.56 eV (77%) too low, the 5 splittings on the surface 0.29 eV (31%) too low and the 3 recombinations 0.28 eV (22%) too high. In rev-vdW-DF2, 29 differences between them of over 0.2 eV (0.87 on average) were 58% off, and 86% had the right sign. So rev-vdW-DF2 missed our pass mark (0.2 eV and 25%, with differences under 50% off and 85% right in sign). RPBE met it. Trends between faces are barely tested. No measured case had a halogen, a precursor or a large ligand, or was on Mo or a silicide.", "In all 26 whole reactions that were checked against tabulated enthalpies (of metal halides, carbonyls and RuO₄), all four methods put the way from the gaseous precursor to the film too far uphill, by a mean 1.6 to 1.9 eV a molecule (47% to 57% of the mean size). Their spread doesn't show this error, and how it's shared among the steps is unknown.", "A random 162 steps were searched again on PET-MAD alone, about three times as hard and from another seed. In rev-vdW-DF2 its top was over 0.1 eV lower (about 14% of a typical barrier) in 24, and that much higher in 11. Only 10 of the lower ones were converged saddles that lead to the products, and those were at most 0.5 eV lower.", "As a test of the program alone, VASP made r²SCAN+rVV10 single points on the same structures for 1099 steps of smaller fragments without spin. Its barriers differed from our DFT code's by a mean 0.004 eV (0.6% of their mean size), and by at most 0.03."], "outcome": "The top is a saddle that was converged on DFT's forces, with a negative curvature along its mode. DFT relaxations from its two sides gave the structures before and after it. Those could stop at 0.05 eV/Å, so either may be a shelf and no true minimum.", "top_above_the_reactants_eV": {"rev-vdW-DF2": 0.25, "r²SCAN+rVV10": 0.25, "optB88-vdW": 0.23, "RPBE": 0.17, "range": "0.08 eV, 36% of their mean size (0.02 eV without RPBE)"}, "reaction_energy_eV": {"rev-vdW-DF2": -3.07, "r²SCAN+rVV10": -3.08, "optB88-vdW": -2.94, "RPBE": -2.66, "range": "0.42 eV, 14% of their mean size (0.14 eV without RPBE)", "signs": "agree"}, "rates": {"about": "By transition-state theory, at kT/h over the highest in free energy of the top and the two sides, with no tunnelling, diffusion or count of equivalent paths. Where two fragments meet, a constant is per site, and is to be multiplied by both coverages. The adsorbate's atoms vibrate harmonically on a rigid slab, with imaginary modes and those under 50 cm⁻¹ raised to that, which understates the entropy of what is loosely bound.", "°C": [200, 300, 400], "forward": {"rev-vdW-DF2_zero_point_change_to_the_top_eV": -0.03, "rev-vdW-DF2_prefactor_over_the_top_at_300_°C_per_s": "1.3e+13", "log10_rate_constant_per_s": {"rev-vdW-DF2": [10.7, 11.2, 11.5], "r²SCAN+rVV10": [10.7, 11.2, 11.5], "optB88-vdW": [10.9, 11.3, 11.6], "RPBE": [11.6, 11.9, 12.1], "range": [0.9, 0.7, 0.6], "range_without_RPBE": [0.2, 0.1, 0.1]}}, "backward": {"rev-vdW-DF2_zero_point_change_to_the_top_eV": -0.03, "rev-vdW-DF2_prefactor_over_the_top_at_300_°C_per_s": "3.3e+13", "log10_rate_constant_per_s": {"rev-vdW-DF2": [-21.6, -15.5, -11.1], "r²SCAN+rVV10": [-21.7, -15.5, -11.2], "optB88-vdW": [-20.0, -14.1, -10.0], "RPBE": [-16.3, -11.0, -7.3], "range": [5.4, 4.5, 3.9], "range_without_RPBE": [1.7, 1.4, 1.2]}}}, "in_rev-vdW-DF2": {"apart": {"Mo(NH2)Cl5*": "Mo to 1 Mo; Cl to 1 Mo (×3); N to 1 Mo", "Mo(NH2)Cl4*": "Mo to 4 Mo; Cl to 1 Mo (×3); N to 1 Mo", "Cl*": "Cl to 2 Mo"}, "along_the_path": {"before": {"eV_against_the_top_on_the_structures_mesh": -0.03, "parting_Mo1–Cl6_Å": 2.69, "bonded": "Cl to 1 Mo (×4)"}, "top": {"eV_against_the_top_on_the_structures_mesh": 0.0, "parting_Mo1–Cl6_Å": 3.07, "bonded": "Cl to 1 Mo (×4)"}, "after": {"eV_against_the_top_on_the_structures_mesh": -2.16, "parting_Mo1–Cl6_Å": 6.19, "bonded": "Mo to 4 Mo; Cl to 1 Mo (×5)"}}, "at_the_top": {"bonds_to_the_slab_Å": {"Cl3–Mo(s)": [2.52], "Cl4–Mo(s)": [2.43], "Cl5–Mo(s)": [2.52], "Cl6–Mo(s)": [2.38]}, "own_bonds_Å": {"Mo1–Cl2": 2.35, "Mo1–Cl3": 2.42, "Mo1–Cl4": 2.54, "Mo1–Cl5": 2.42, "Mo1–N7": 1.9, "N7–H8": 1.02, "N7–H9": 1.02}, "bader_charge_e": -1.37, "bader_charges_e": {"Mo1": 1.69, "Cl2": -0.52, "Cl3": -0.57, "Cl4": -0.59, "Cl5": -0.57, "Cl6": -0.57, "N7": -1.03, "H8": 0.38, "H9": 0.4}, "work_function_eV": {"clean": 4.15, "with_it": 4.7}, "d_band_centre_of_the_bonded_atoms_when_clean_eV": -0.3, "moment_of_the_cell_μB": 1.7, "largest_move_of_a_slab_atom_Å": 0.13, "wavenumbers_cm-1": "81i 31 36 51 73 98 101 123 132 147 148 193 209 213 250 266 300 303 318 353 521 628 686 775 1476 3353 3468", "structure_Å": "Mo1 0.00 0.00 3.06; Cl2 -1.14 -1.15 4.77; Cl3 -1.79 1.43 2.31; Cl4 1.66 1.66 2.09; Cl5 1.43 -1.80 2.31; Cl6 -2.04 -2.03 1.98; N7 0.82 0.82 4.57; H8 1.54 1.54 4.55; H9 0.54 0.54 5.51; Mo(s) -1.64 1.37 -0.21; Mo(s) 1.39 1.39 -0.31; Mo(s) 1.37 -1.63 -0.21; Mo(s) -1.68 -1.67 -0.34"}}, "doubts": ["Some of these results are doubtful; see the notes after them."], "notes_on_the_results": {"doubts": ["Mo(NH2)Cl5* has a moment in r²SCAN+rVV10 that differs from rev-vdW-DF2's by over 2 μB, so that energy may include the slab's own magnetism.", "Mo(NH2)Cl4* has a moment in r²SCAN+rVV10 that differs from rev-vdW-DF2's by over 2 μB, so that energy may include the slab's own magnetism.", "The top has a moment in r²SCAN+rVV10 that differs from rev-vdW-DF2's by over 2 μB, so that energy may include the slab's own magnetism."]}, "run_times": ["a search for a fragment's poses with the learned potential PET-MAD (117 atoms): 1,323 s on 16 vCPUs (AMD EPYC).", "a search for a step's saddles with the learned potential PET-MAD (117 atoms): 1,682 s on 16 vCPUs (AMD EPYC).", "rev-vdW-DF2 search for a saddle and its ends in our DFT code, with the learned potential PET-MAD choosing the steps (117 atoms): 2,460 s on 16 vCPUs (AMD EPYC).", "rev-vdW-DF2 relaxation of a slab in our DFT code (108 atoms): 56 s on 16 vCPUs (AMD EPYC).", "rev-vdW-DF2 single point on a slab in our DFT code, with a search for lower electronic states, 2 runs (108 atoms): 44 to 733 s each on 16 vCPUs (AMD EPYC, Intel Xeon).", "r²SCAN+rVV10 single point on a slab in our DFT code, with a search for lower electronic states (108 atoms): 206 s on 16 vCPUs (AMD EPYC).", "optB88-vdW single point on a slab in our DFT code, with a search for lower electronic states (108 atoms): 107 s on 16 vCPUs (Intel Xeon).", "RPBE single point on a slab in our DFT code, with a search for lower electronic states (108 atoms): 61 s on 16 vCPUs (AMD EPYC).", "searches for saddles and their ends with a learned potential, and not DFT (117 atoms): 23 s on one shared H100.", "rev-vdW-DF2 single point on a slab in our DFT code, with a search for lower electronic states (117 atoms): 295 s on 32 vCPUs (AMD EPYC).", "r²SCAN+rVV10 single point on a slab in our DFT code, with a search for lower electronic states (117 atoms): 531 s on 32 vCPUs (AMD EPYC).", "optB88-vdW single point on a slab in our DFT code, with a search for lower electronic states (117 atoms): 624 s on 32 vCPUs (Intel Xeon).", "RPBE single point on a slab in our DFT code, with a search for lower electronic states (117 atoms): 259 s on 32 vCPUs (Intel Xeon).", "rev-vdW-DF2 force constants of an adsorbate by finite differences in our DFT code, 2 runs (117 atoms): 1,014 to 1,681 s each on 16 vCPUs (AMD EPYC, Intel Xeon)."]}